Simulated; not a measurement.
{"formula": "Cs2GeVF6", "space_group": "Fm-3m", "property": "effective masses", "method": {"name": "r²SCAN+U without spin–orbit coupling or phonons, as the bare bands' conductivity masses, averaged over each edge's carriers at 300 K", "program": "The DFT code and BoltzTraP2 26.3.1"}, "notes": ["The distance to the next band is the least at one k-point, among the states within 0.1 eV of the edge.", "A density-of-states mass is that of one band with both spins which would hold as many carriers.", "The moments are held in their order, which a real crystal may have lost at 300 K. Another order, even of nearly the same energy, can halve or double a heavy mass.", "These masses can depend strongly on the U, and with the same U two codes differed by a quarter in one of our tests. Real carriers in such a crystal may hop as small polarons, which are left out.", "Coordinates of k are in the reciprocal axes of the conventional cell.", "The remaining notes are on the crystal's structure and ground state.", "In our tests on five chlorides and bromides, the gap in r²SCAN with a U was up to 1.5 eV too narrow. We have tested no fluoride, whose gap may be several eV too narrow.", "r²SCAN+U can choose the wrong magnetic order, or give one to a crystal that really has none."], "caution": "Some of these results are doubtful; see the notes after them.", "values": {"electron_mass_mₑ": 0.86, "electron_density_of_states_mass_mₑ": 1.9, "effective_density_of_conduction_states_at_300_K_per_cm3": 6.8e+19, "conduction_bottom_at": "near k = (0.43, 0, 0)", "distance_to_the_next_conduction_band_of_its_spin_eV": 0.27, "distance_to_the_conduction_bottom_of_the_other_spin_eV": 0.23, "hole_mass_mₑ": 29, "hole_density_of_states_mass_mₑ": 27, "effective_density_of_valence_states_at_300_K_per_cm3": 3.6e+21, "valence_top_at": "X", "distance_to_the_next_valence_band_of_its_spin_eV": 0.0, "distance_to_the_valence_top_of_the_other_spin_eV": 2.61}, "structure": {"cell": {"a": 8.778}, "sites": [["Cs", "8c", 0.25, 0.25, 0.25], ["Ge", "4a", 0, 0, 0], ["V", "4b", 0.5, 0.5, 0.5], ["F", "24e", 0.2585, 0, 0]], "relaxed_in": "r²SCAN+U (U = 1 eV on V)", "starting_structure": "a calculated one from the Alexandria database"}, "ground_state": {"method": "r²SCAN+U", "program": "dft", "energy_above_hull_meV_per_atom": 190, "magnetic_order": "ferromagnetic", "kind_of_order_is_decided_in_this_method": false}, "notes_on_the_results": {"notes": ["Two bands of one spin meet at the valence top, to within 5 meV.", "The remaining notes are on the crystal's structure and ground state.", "The magnetic order is undecided, since the lowest states are too close to rank with confidence.", "The gap depends on the order: in r²SCAN+U and on the same k-points, another state, with opposed spins and no net moment, has a gap that is 0.12 eV wider."], "on_the_method": {"known_error": "We have no test on magnets or on bands as narrow as its holes', whose masses depend strongly on the functional and the U, and whose real carriers often hop as small polarons."}}, "run_times": {"this_property": ["r²SCAN+U single point with band energies, 2 runs (10 atoms, 6×6×6 k-mesh, spin-polarised): 9 s (bands at 1 k-point) and 11 s (bands at 20 k-points) on 4 vCPUs (Intel Xeon).", "r²SCAN+U single point with band energies, 5 runs (10 atoms, 6×6×6 k-mesh, spin-polarised): from 8 s (bands at 124 k-points) to 17 s (bands at 320 k-points) on 16 vCPUs (Intel Xeon), summing to 65 s.", "BoltzTraP2, band interpolation and Boltzmann transport (10 atoms, 9 bands, 414 irreducible k-points): 13 s on 4 vCPUs (AMD EPYC).", "Together these used 20 vCPU-minutes."]}}